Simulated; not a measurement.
{"material": "amorphous SiO₂/largely crystalline HfO₂ with an oxide layer of 75% Ge and 25% Dy", "family": "dipole layers between amorphous silica and largely crystalline hafnia", "design": {"dopant": "Dy", "codopant": "Ge", "share": 75}, "added_cations_1e14_per_cm2": {"Dy": 1.81, "Ge": 5.44}, "method": "Learned potentials made this structure. NEP89 quenched the two films, and PET-MAD relaxed them, and then, with every mass set to 25 u, melted the middle of the stack at 5000 K, held it at 3200 K for 4.5 ps, cooled it to 1400 K in 9 ps and then to 100 K, and relaxed it. r²SCAN in our DFT code at 500 eV (PAW, Γ point, dipole correction) then relaxed it for up to 12 steps, towards 0.12 eV/Å. Atoms tagged 0 stayed where the potentials put them, and those tagged 2 moved as one body. The undoped stacks' and crystalline oxides' values were calculated beforehand in our DFT code, with the same PAW files. A threshold shift is the vacuum step of a blank, which is the same stack with a layer of HfO₂, less this stack's. The learned potential is poor for open 4f shells, so it melted Y in place of Dy, and only the DFT relaxation tells the two apart. There Dy is trivalent, with its 4f electrons held in the core, so their levels are left out of the gap.", "check_against_measurements": "This method missed its check: for six elements, differences between mean shifts were 0.32 V off, where 0.25 was allowed and predicting no change gives 0.44. That supports a large change's direction, and not its size. The other quantities are unchecked. Measured with Dy alone, in other stacks: about −0.25 V from a 1 nm cap, of which an unknown share reached the interface (Van Elshocht et al., Journal of Vacuum Science and Technology B 27, 209, 2009). No measured shift was compared for Ge.", "limits": "There is no silicon channel, gate metal or fixed charge, and the layer was put at the interface by hand. The potentials have no explicit long-range electrostatics. PET-MAD's energies favour large dipoles more than r²SCAN's do, so it probably exaggerates differences between layers. The slab's free faces can set its gap. The melt's height is fixed by an assumed volume for each oxide, which the added thickness mostly repeats.", "note": "This is one small glass. Its step scatters from glass to glass by 0.6 to 1.2 V, depending on the layer, so only the mean of many is a prediction. A state's shares are as our DFT code divides it among the atoms, and another division would give other shares.", "caution": "Some of these results are doubtful; see the notes after them.", "zero_of_the_shifts": "The blank only adds HfO₂ to HfO₂, which should shift nothing, yet its vacuum step lies 0.26 ± 0.05 V from that of the stack with no layer, for an unknown cause. So the zero of these shifts is unsure by about that much, and those from the blank were mostly more negative than the measured ones. This layer's mean shift is negative from the blank and positive from the stack with no layer, so the calculation doesn't show which way it moves a threshold.", "threshold_shift_of_all_cells_V": {"mean": -0.14, "standard_error": 0.072, "cells": 127, "mean_from_the_stack_with_no_layer": 0.128}, "r2SCAN": {"vacuum_step_hafnia_less_silica_eV": -1.956, "slab_gap_eV": 4.202, "highest_filled_state_shares": {"O": 0.92, "Si": 0.01, "Hf": 0.01, "Ge": 0.02, "Dy": 0.04}, "lowest_empty_state_shares": {"O": 0.41, "Si": 0.0, "Hf": 0.54, "Ge": 0.04, "Dy": 0.0}, "threshold_shift_V": 1.408, "largest_force_left_eV_per_angstrom": 0.079, "dopants": {"Dy": {"effective_coordination_number": 5.42, "oxygen_bond_angstrom": 2.232, "share_of_its_oxygens_on_Si": 0.25, "share_of_its_oxygens_on_Hf": 0.83}, "Ge": {"effective_coordination_number": 4.13, "oxygen_bond_angstrom": 1.774, "share_of_its_oxygens_on_Si": 0.26, "share_of_its_oxygens_on_Hf": 0.65}}, "Si_O_Si_bridges": 42, "oxygens_on_one_Si": 12, "O_O_bonds": 0}, "structure_from_the_learned_potentials": {"cell_angstrom": [10.5, 10.5, 29.0], "elements": "O O Si Si O O O O O Si O O O Si Si Si O O Si O Si O O Si O Si O Si O O O O O O O Si Si O Si O Si Si Si O O O Si Si O Si O O O O Si O O Si O O O O O O Si O O O O O Si O Hf O O O O Hf Hf Hf O O O O O Hf O Hf O Hf O O O O Hf Hf O O Hf O O O Hf Hf Hf O O O O Hf O O Hf O O Hf Hf O O O O O O O O Hf O Hf O O O O Hf O O O Hf Hf O Hf O O Hf O O Ge O O O Ge O Ge O O O O O Ge O O Dy Ge O Ge O Dy O", "tags": "01011100010100111110101100111011011000000010000101000001101110110101001122121222111121212111222212121112122211222112112212211112111212212221121211111111111111111111111", "positions_angstrom": [[4.548, 9.423, 6.182], [9.772, 3.453, 9.284], [1.286, 8.733, 8.791], [0.638, 2.608, 9.614], [6.737, 2.13, 14.174], [3.46, 1.286, 10.551], [8.358, 1.677, 8.352], [8.595, 7.397, 7.646], [8.01, 4.345, 7.457], [4.292, 5.439, 9.994], [7.079, 8.586, 5.693], [2.54, 10.364, 12.515], [4.397, 6.359, 8.569], [4.321, 5.8, 7.073], [5.4, 9.353, 12.018], [5.542, 1.762, 13.137], [8.983, 8.63, 10.097], [7.814, 4.677, 11.808], [9.026, 5.688, 11.35], [0.946, 1.65, 8.334], [9.345, 7.375, 9.078], [2.76, 8.645, 8.104], [5.922, 1.483, 9.584], [1.644, 4.841, 11.054], [8.089, 6.135, 5.466], [7.242, 4.876, 6.113], [8.774, 9.726, 12.629], [4.44, 2.206, 9.623], [0.988, 5.318, 18.001], [6.336, 0.711, 5.21], [4.229, 9.29, 10.893], [2.861, 5.855, 10.688], [6.229, 2.314, 7.25], [5.459, 5.649, 11.13], [0.139, 5.403, 11.392], [0.662, 1.818, 6.724], [0.393, 9.435, 6.116], [3.767, 2.085, 8.184], [6.037, 2.273, 5.652], [2.039, 2.406, 6.148], [8.977, 3.139, 7.921], [6.831, 1.205, 8.25], [2.919, 10.278, 10.946], [0.237, 0.528, 5.818], [6.647, 10.227, 7.629], [4.456, 2.57, 5.511], [3.451, 2.866, 6.767], [8.328, 8.517, 11.6], [1.895, 8.942, 5.675], [10.354, 5.505, 16.774], [9.952, 2.892, 6.639], [6.951, 3.549, 5.141], [3.434, 4.455, 7.049], [9.718, 8.455, 5.523], [8.378, 7.651, 6.058], [5.538, 3.084, 12.139], [1.663, 3.854, 9.751], [3.227, 8.516, 6.53], [4.937, 8.688, 13.423], [10.202, 4.148, 15.992], [4.319, 1.448, 14.258], [3.613, 6.975, 6.202], [6.077, 5.08, 13.723], [4.458, 3.826, 9.786], [6.135, 9.835, 6.132], [8.752, 6.058, 9.792], [0.512, 7.299, 8.968], [6.724, 8.629, 11.45], [0.296, 9.447, 7.73], [5.799, 5.492, 6.506], [6.212, 4.619, 12.164], [1.67, 9.609, 10.119], [1.596, 0.118, 22.33], [5.431, 8.872, 21.851], [9.18, 3.766, 19.631], [0.228, 0.122, 23.803], [4.242, 7.13, 20.25], [9.433, 1.867, 23.43], [1.595, 7.118, 22.329], [9.433, 8.866, 23.433], [1.263, 3.823, 20.212], [1.267, 1.818, 14.057], [4.0, 8.941, 18.491], [9.292, 7.196, 19.666], [5.476, 7.121, 23.809], [0.516, 8.773, 16.278], [8.288, 0.117, 23.858], [5.142, 5.326, 19.783], [2.708, 1.868, 22.046], [10.454, 5.352, 19.784], [4.009, 3.636, 20.055], [6.249, 0.483, 16.605], [0.228, 7.12, 23.803], [8.288, 3.618, 23.857], [4.18, 8.866, 23.434], [6.844, 7.118, 22.335], [4.952, 6.86, 15.7], [0.181, 5.374, 21.845], [2.456, 0.288, 14.392], [7.956, 1.868, 22.046], [8.855, 0.842, 15.298], [2.714, 8.753, 15.104], [7.623, 3.679, 18.207], [1.596, 3.618, 22.329], [5.545, 8.788, 19.671], [8.287, 7.117, 23.859], [5.476, 0.12, 23.807], [7.957, 5.369, 22.046], [2.002, 3.895, 12.335], [5.183, 2.0, 19.742], [7.958, 8.867, 22.047], [5.476, 3.62, 23.809], [4.18, 5.367, 23.435], [1.332, 8.297, 18.051], [8.454, 1.674, 18.189], [4.181, 1.866, 23.436], [5.709, 2.301, 15.952], [6.717, 7.089, 20.213], [0.181, 8.872, 21.846], [5.43, 5.372, 21.851], [5.774, 2.775, 17.998], [0.228, 3.619, 23.801], [3.035, 3.619, 23.857], [0.511, 9.746, 14.428], [0.652, 1.772, 11.007], [8.044, 10.358, 17.063], [6.591, 3.582, 20.18], [6.845, 0.117, 22.335], [6.133, 0.171, 20.09], [3.694, 5.535, 18.302], [6.624, 5.56, 18.33], [3.036, 0.117, 23.857], [2.876, 7.283, 18.79], [0.181, 1.873, 21.844], [2.709, 8.868, 22.043], [1.63, 10.278, 19.882], [9.432, 5.368, 23.431], [6.844, 3.618, 22.335], [5.429, 1.873, 21.851], [9.936, 1.82, 19.692], [9.863, 9.625, 17.796], [3.035, 7.118, 23.856], [0.004, 8.925, 19.647], [2.708, 5.368, 22.044], [8.823, 8.888, 15.617], [7.787, 6.931, 18.685], [3.44, 6.124, 13.833], [9.4, 0.014, 20.189], [0.208, 6.838, 15.976], [4.702, 5.308, 14.824], [8.97, 5.655, 17.749], [3.939, 7.713, 14.481], [7.335, 3.517, 16.232], [1.9, 0.059, 16.626], [4.369, 3.885, 15.746], [3.554, 1.467, 18.555], [7.177, 8.551, 18.173], [2.119, 0.485, 18.304], [8.784, 7.077, 12.208], [5.775, 0.416, 12.299], [8.882, 2.974, 14.75], [9.275, 9.949, 14.273], [9.701, 3.168, 12.855], [0.797, 2.628, 12.581], [0.941, 1.869, 18.392], [2.528, 3.624, 18.44], [1.36, 7.049, 20.219]]}, "structure_after_r2SCAN": {"cell_angstrom": [10.5, 10.5, 29.0], "elements": "O O Si Si O O O O O Si O O O Si Si Si O O Si O Si O O Si O Si O Si O O O O O O O Si Si O Si O Si Si Si O O O Si Si O Si O O O O Si O O Si O O O O O O Si O O O O O Si O Hf O O O O Hf Hf Hf O O O O O Hf O Hf O Hf O O O O Hf Hf O O Hf O O O Hf Hf Hf O O O O Hf O O Hf O O Hf Hf O O O O O O O O Hf O Hf O O O O Hf O O O Hf Hf O Hf O O Hf O O Ge O O O Ge O Ge O O O O O Ge O O Dy Ge O Ge O Dy O", "tags": "01011100010100111110101100111011011000000010000101000001101110110101001122121222111121212111222212121112122211222112112212211112111212212221121211111111111111111111111", "positions_angstrom": [[4.548, 9.423, 6.182], [9.772, 3.452, 9.285], [1.286, 8.733, 8.791], [0.661, 2.64, 9.587], [6.928, 2.163, 14.093], [3.484, 1.311, 10.537], [8.358, 1.677, 8.352], [8.595, 7.397, 7.646], [8.01, 4.345, 7.457], [4.328, 5.458, 9.99], [7.079, 8.586, 5.693], [2.685, 10.386, 12.485], [4.397, 6.359, 8.569], [4.321, 5.8, 7.073], [5.466, 9.381, 11.955], [5.702, 1.796, 13.096], [9.024, 8.659, 10.055], [7.867, 4.759, 11.891], [9.078, 5.742, 11.371], [0.946, 1.65, 8.334], [9.351, 7.376, 9.068], [2.76, 8.645, 8.104], [5.935, 1.499, 9.583], [1.681, 4.911, 10.999], [8.089, 6.135, 5.466], [7.242, 4.876, 6.113], [8.875, 9.784, 12.558], [4.457, 2.226, 9.61], [1.355, 5.411, 17.745], [6.336, 0.711, 5.21], [4.308, 9.324, 10.821], [2.902, 5.917, 10.66], [6.229, 2.314, 7.25], [5.501, 5.662, 11.126], [0.198, 5.492, 11.378], [0.662, 1.818, 6.724], [0.393, 9.435, 6.116], [3.767, 2.085, 8.184], [6.037, 2.273, 5.652], [2.039, 2.406, 6.148], [8.977, 3.139, 7.921], [6.831, 1.205, 8.25], [2.978, 10.288, 10.906], [0.237, 0.528, 5.818], [6.647, 10.227, 7.629], [4.456, 2.57, 5.511], [3.451, 2.866, 6.767], [8.398, 8.564, 11.564], [1.895, 8.942, 5.675], [10.687, 5.604, 16.564], [9.952, 2.892, 6.639], [6.951, 3.549, 5.141], [3.434, 4.455, 7.049], [9.718, 8.455, 5.523], [8.378, 7.651, 6.058], [5.653, 3.098, 12.09], [1.655, 3.917, 9.701], [3.227, 8.516, 6.53], [5.01, 8.675, 13.345], [10.42, 4.213, 15.872], [4.495, 1.553, 14.241], [3.613, 6.975, 6.202], [6.04, 5.053, 13.74], [4.467, 3.844, 9.786], [6.135, 9.835, 6.132], [8.756, 6.078, 9.815], [0.512, 7.299, 8.968], [6.797, 8.656, 11.415], [0.296, 9.447, 7.73], [5.799, 5.492, 6.506], [6.256, 4.648, 12.171], [1.704, 9.605, 10.122], [2.085, 0.327, 22.133], [5.92, 9.081, 21.654], [9.623, 4.002, 19.428], [0.716, 0.331, 23.606], [4.718, 7.357, 20.045], [9.922, 2.077, 23.233], [2.084, 7.327, 22.132], [9.922, 9.075, 23.236], [1.746, 4.035, 20.008], [1.412, 1.932, 13.99], [4.453, 9.194, 18.304], [9.756, 7.38, 19.458], [5.965, 7.33, 23.612], [0.826, 8.835, 16.092], [8.776, 0.327, 23.662], [5.56, 5.514, 19.609], [3.196, 2.077, 21.85], [10.95, 5.532, 19.59], [4.438, 3.82, 19.871], [6.586, 0.689, 16.611], [0.717, 7.33, 23.607], [8.776, 3.828, 23.66], [4.669, 9.076, 23.237], [7.333, 7.327, 22.138], [4.981, 6.92, 15.66], [0.669, 5.583, 21.649], [2.63, 0.431, 14.334], [8.444, 2.077, 21.85], [9.076, 0.905, 15.168], [2.815, 8.82, 15.021], [8.042, 3.898, 17.997], [2.084, 3.827, 22.132], [6.004, 8.998, 19.48], [8.776, 7.326, 23.663], [5.965, 0.329, 23.611], [8.445, 5.578, 21.849], [2.102, 3.964, 12.256], [5.618, 2.2, 19.569], [8.447, 9.076, 21.85], [5.965, 3.829, 23.612], [4.668, 5.576, 23.238], [1.726, 8.422, 17.832], [8.877, 1.897, 18.008], [4.669, 2.076, 23.239], [5.949, 2.425, 15.899], [7.194, 7.299, 20.04], [0.67, 9.081, 21.65], [5.918, 5.582, 21.655], [6.166, 3.047, 17.868], [0.716, 3.828, 23.605], [3.524, 3.828, 23.66], [0.7, 9.874, 14.292], [0.749, 1.79, 10.969], [8.405, 10.523, 16.974], [7.047, 3.777, 19.996], [7.334, 0.326, 22.139], [6.606, 0.376, 19.899], [4.093, 5.749, 18.163], [7.018, 5.769, 18.161], [3.524, 0.327, 23.661], [3.348, 7.532, 18.582], [0.669, 2.082, 21.648], [3.198, 9.077, 21.846], [2.124, 10.417, 19.673], [9.921, 5.577, 23.234], [7.333, 3.828, 22.138], [5.918, 2.082, 21.654], [10.364, 2.05, 19.502], [10.252, 9.795, 17.626], [3.523, 7.327, 23.66], [0.451, 9.114, 19.448], [3.197, 5.577, 21.848], [9.076, 8.95, 15.541], [8.228, 7.104, 18.51], [3.436, 6.129, 13.848], [9.88, 0.232, 19.996], [0.544, 6.915, 15.734], [4.701, 5.334, 14.852], [9.322, 5.858, 17.531], [3.992, 7.736, 14.397], [7.567, 3.687, 16.044], [2.263, 0.25, 16.462], [4.41, 3.942, 15.864], [4.014, 1.664, 18.302], [7.6, 8.728, 18.005], [2.564, 0.684, 18.12], [8.862, 7.146, 12.208], [5.857, 0.428, 12.282], [9.105, 3.019, 14.645], [9.463, 9.986, 14.169], [9.823, 3.254, 12.719], [0.92, 2.689, 12.5], [1.39, 2.06, 18.24], [3.012, 3.819, 18.163], [1.844, 7.254, 20.019]]}, "notes_on_the_results": {"known_limit": "Where our DFT code holds a lanthanide's 4f shell in the core, it uses pslibrary's PAW files with an added f projector. That projector was set by agreement with VASP, so a repeat in VASP isn't wholly independent. "}, "run_times": ["melt and quench of 2 cells with the learned potential PET-MAD, 64 runs (167 atoms): 2,056 to 4,812 s each on 4 vCPUs (AMD EPYC, Intel Xeon).", "r²SCAN relaxation in our DFT code, 127 runs (167 atoms): 103 to 2,742 s each on 16 vCPUs (AMD EPYC, Intel Xeon).", "HSE06 single point in our DFT code, 4 runs (167 atoms): 572 to 2,752 s each on 16 vCPUs (AMD EPYC, Intel Xeon)."]}